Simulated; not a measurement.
{"formula": "PtSnSi", "space_group": "R-3m", "property": "plasma frequency and Fermi velocity", "method": {"name": "r²SCAN", "program": "The DFT code and BoltzTraP2 26.3.1", "known_error": "In our tests on 28 metals, its plasma frequencies missed the measured ones by 13% in the median and were mostly too high, most of all in the magnets Fe and FeSn, at 1.7 and 2.6 times the measured."}, "notes": ["BoltzTraP2 interpolated the bands from 564 irreducible k-points. The sums over the Fermi surface are at 300 K, without spin–orbit coupling. The plasma frequency is Drude's, unscreened. All electrons are taken to have one mean free path λ, which isn't calculated. Correlations that make electrons heavier are left out.", "The remaining notes are on the crystal's structure and ground state.", "r²SCAN puts grey tin, the reference for Sn, about 0.1 eV per atom too far below white tin, the metal (against the real difference in Mehl et al., arXiv:2010.07168). So a metal's formation energy can be about 0.1 eV too high for each Sn atom, as our fit to measured intermetallics also finds, with a wide scatter. That changes its energy above the hull only where elemental Sn is a competing phase."], "values": {"plasma_frequency_eV": 7.04, "rms_fermi_velocity_1e5_m_per_s": 10.3, "resistivity_times_mean_free_path_1e-16_ohm_m2": 10.6, "lowest_plasma_frequency_eV": 5.33, "highest_plasma_frequency_eV": 7.75, "resistivity_times_mean_free_path_along_best_axis_1e-16_ohm_m2": 8.8, "resistivity_times_mean_free_path_along_worst_axis_1e-16_ohm_m2": 17.9}, "structure": {"cell": {"a": 3.932, "c": 26.638}, "sites": [["Pt", "6c", 0, 0, 0.1055], ["Sn", "6c", 0, 0, 0.377], ["Si", "6c", 0, 0, 0.1969]], "relaxed_in": "r²SCAN", "starting_structure": "a calculated one from the Alexandria database"}, "ground_state": {"method": "r²SCAN", "program": "dft", "energy_above_hull_meV_per_atom": 32, "magnetic_order": "none"}, "notes_on_the_results": {"notes": ["The plasma frequency is 7.75 eV in the ab plane and 5.33 along c, with a root mean square of 7.04. On their own k-mesh, these sums have 0.35 states per eV and atom at the Fermi level.", "The resistivity times λ is 8.80 × 10⁻¹⁶ Ω m² in the ab plane and 17.9 along c, with a harmonic mean of 10.6."]}, "run_times": {"this_property": ["r²SCAN single point with band energies, 2 runs (6 atoms, 432 k-points): 9 s (bands at 80 k-points) and 16 s (bands at 264 k-points) on 4 vCPUs (AMD EPYC).", "r²SCAN single point with band energies, 3 runs (6 atoms, 432 k-points): from 5 s (bands at 564 k-points) to 10 s (bands at 320 k-points) on 16 vCPUs (AMD EPYC), summing to 22 s.", "BoltzTraP2, band interpolation and Boltzmann transport, 3 runs (6 atoms, 6 bands): from 14 s (264 irreducible k-points) to 15 s (80 irreducible k-points) on 4 vCPUs (AMD EPYC), summing to 43 s.", "Together these used 10 vCPU-minutes."]}}